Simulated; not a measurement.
{"formula": "CaYAgSn", "space_group": "F-43m", "property": "optical response and colour of a metal", "method": {"name": "r²SCAN", "program": "dft", "known_error": "In our tests on 21 metals, its reflectance near 633 nm missed the measured one by 4 percentage points in the median, but by 19 to 28 in copper, TiN and AuAl₂, and in an earlier test by 38 in VN."}, "notes": ["The spectrum is that of independent particles, without local fields or spin–orbit coupling. The free electrons' damping isn't calculated, but taken as 0.1 eV. The transitions between bands are smeared by 0.1 eV, and their lifetimes, which would smooth peaks and dips, are left out.", "A reflectance is a flat surface's at normal incidence, and the colour is that of its mirror reflection in daylight. They and ε are means over polarisations. The film is free-standing and has that mean ε, and the sunlight is AM1.5G. The sphere is far smaller than the wavelength, and a value for a range is a mean over photon energy. The dip is the lowest clear local minimum from 390 to 750 nm, and its place is only rough.", "r²SCAN puts the filled d bands of Ag too high, so any transitions from them begin too low, in a true metal by some tenths of an eV.", "The lowest plasmon is taken as the first energy at which ε₁ rises through zero with an ε₂ under 2, or under 5 if that zero is sharp. The strongest peak of energy loss can lie far higher. Over 8 eV ε₁ often grazes zero, so the plasmon can be many eV wide, and another zero could have counted. Its energy hasn't been tested against measurement."], "structure": {"cell": {"a": 7.434}, "sites": [["Ca", "4a", 0, 0, 0], ["Y", "4b", 0.5, 0.5, 0.5], ["Ag", "4c", 0.25, 0.25, 0.25], ["Sn", "4d", 0.75, 0.75, 0.75]], "relaxed_in": "r²SCAN", "starting_structure": "a calculated one from the Alexandria database"}, "values": {"unscreened_plasma_energy_of_free_electrons_eV": 3.6, "lowest_plasmon_eV": 11.47, "interband_onset_eV": null, "reflectance_percent": {"450 nm": 53, "550 nm": 43, "633 nm": 46, "650 nm": 45}, "permittivity_at_633_nm": {"ε1": 3.0, "ε2": 15}, "dip_in_reflectance": {"wavelength_nm": 550, "reflectance_percent": 43}, "interband_ε2": {"0.5 eV": 19, "0.75 eV": 15, "1 eV": 18, "1.25 eV": 24, "1.5 eV": 21, "2 eV": 15, "3 eV": 13, "5 eV": 5.0}, "colour_CIELAB": {"L*": 73, "a*": 4, "b*": -8, "C*": 9}, "sunlight_absorbed_by_an_opaque_piece_percent": 48, "daylight_through_a_10_nm_film_percent": 30, "absorption_of_a_small_sphere_in_water_um2_per_um3": {"400 to 700 nm": 16, "700 to 1350 nm": 6.8}, "mean_interband_ε2_from_800_to_2500_nm": 19}, "ground_state": {"method": "r²SCAN", "program": "dft", "energy_above_hull_meV_per_atom": 50, "magnetic_order": "none"}, "notes_on_the_results": {"notes": ["The mean ε₁ first rises through zero at 0.84 eV, but with an ε₂ of 17 that is too damped to count as a plasmon. The lowest zero that is sharp, or has little loss, is the plasmon at 11.47 eV.", "Up to 8 eV, the mean ε₂ of the transitions between bands has local peaks of 24 at 1.3 eV, 17 at 2.6 eV and 7.4 at 5.4 eV. It is already over 1 at 0.3 eV, the lowest energy that is looked at, so no onset is given. A clear window, in which it stays under 1 just above the plasmon, is looked for only where the plasmon lies under 5 eV.", "Between 0.5 and 5 eV, a small sphere of it in water absorbs with its most prominent peak at 4.12 eV, where its cross-section for each volume is 84 μm² per μm³ and ε is −2.2 + 4.9i. The sphere's plasmon needs ε₁ near −3.5 and a small ε₂."]}, "run_times": {"this_property": ["r²SCAN single point with independent-particle optics (4 atoms, 8×8×8 k-mesh, 67 bands, k·p interpolation between the k-points): 29 s on 4 vCPUs (AMD EPYC)."]}}